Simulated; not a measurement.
{"formula": "SrFeGe2", "space_group": "P2_1/m", "property": "Bader charges", "method": {"name": "r²SCAN, with Bader's analysis of the density", "program": "our DFT code", "known_error": "In our tests on over 100 crystals, our DFT code's and VASP's mean charges of an element differed by 0.01 e in the median, and by about 0.3 e at most, in perchlorates, where our DFT code's match a calculation with all the electrons."}, "notes": ["Sites are numbered by element in the order of the structure's list, and are given only where an element's atoms differ by 0.05 e or more.", "A Bader charge is not an oxidation state: in a salt it's usually smaller, and in an alloy it also counts how the atoms share the space.", "Our own script averages the atoms' charges, and gives any maximum of the density on a bond between two like atoms of a non-metal or metalloid to those atoms.", "Electrons between the atoms, as in an electride, count as an atom's unless the density has a maximum there.", "The remaining notes are on the crystal's structure and ground state.", "r²SCAN puts the magnetic metals Cr, Fe and Co too low in energy beside many of their compounds, so one that has been made can seem unstable, most of all where that element is among its competing phases.", "r²SCAN can give a metal moments that are too large, or that the real one lacks, and can choose the wrong order."], "values": {"mean_charges_e": {"Sr": 1.37, "Fe": 0.11, "Ge": -0.74}, "charges_of_unlike_sites_e": {"Ge1": -0.87, "Ge2": -0.61}, "mean_basin_volumes_Å3": {"Sr": 18.8, "Fe": 15.5, "Ge": 24.8}}, "structure": {"cell": {"a": 4.566, "b": 4.205, "c": 9.01, "beta": 103.82}, "sites": [["Sr", "2e", 0.0989, 0.25, 0.2053], ["Fe", "2e", 0.3373, 0.25, 0.634], ["Ge", "2e", 0.46, 0.25, 0.9131], ["Ge", "2e", 0.7763, 0.25, 0.506]], "relaxed_in": "r²SCAN", "starting_structure": "a guess, made by putting other elements into another crystal's structure, and relaxing or resizing it with learned potentials"}, "ground_state": {"method": "r²SCAN", "program": "our DFT code", "energy_above_hull_meV_per_atom": 121, "magnetic_order": "antiferromagnetic"}, "notes_on_the_results": {"notes": ["The remaining notes are on the crystal's structure and ground state.", "The crystal's relaxation began in space group Cmcm with 8 atoms in the primitive cell, and didn't keep that symmetry."]}, "run_times": {"this_property": ["Our DFT code, r²SCAN single point with Bader charges (16 atoms, 294 k-points, spin-polarised): 70 s on 16 vCPUs (AMD EPYC)."]}}